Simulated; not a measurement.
{"formula": "Ta5Fe3", "space_group": "P6_3/mcm", "property": "Bader charges", "method": {"name": "r²SCAN, with Bader's analysis of the density", "program": "our DFT code", "known_error": "In our tests on over 100 crystals, our DFT code's and VASP's mean charges of an element differed by 0.01 e in the median, and by about 0.3 e at most, in perchlorates, where our DFT code's match a calculation with all the electrons."}, "notes": ["Sites are numbered by element in the order of the structure's list, and are given only where an element's atoms differ by 0.05 e or more.", "A range is over the atoms of one site, which the magnetic order or its distortion makes unlike.", "A Bader charge is not an oxidation state: in a salt it's usually smaller, and in an alloy it also counts how the atoms share the space.", "Our own script averages the atoms' charges, and gives any maximum of the density on a bond between two like atoms of a non-metal or metalloid to those atoms.", "Electrons between the atoms, as in an electride, count as an atom's unless the density has a maximum there.", "The values leave out spin–orbit coupling.", "The remaining notes are on the crystal's structure and ground state.", "r²SCAN puts the magnetic metals Cr, Fe and Co too low in energy beside many of their compounds, so one that has been made can seem unstable, most of all where that element is among its competing phases.", "r²SCAN can give a metal moments that are too large, or that the real one lacks, and can choose the wrong order."], "caution": "The crystal's structure or ground state is in some doubt; see the notes after the results.", "values": {"mean_charges_e": {"Ta": 0.71, "Fe": -1.18}, "charges_of_unlike_sites_e": {"Ta1": 0.63, "Ta2": 0.76, "Fe": {"from": -1.21, "to": -1.12}}, "mean_basin_volumes_Å3": {"Ta": 15.6, "Fe": 15.2}}, "structure": {"cell": {"a": 7.438, "c": 5.156}, "sites": [["Ta", "4d", "1/3", "2/3", 0], ["Ta", "6g", 0.2412, 0, 0.25], ["Fe", "6g", 0.5984, 0, 0.25]], "relaxed_in": "r²SCAN", "starting_structure": "a calculated one from the Alexandria database"}, "ground_state": {"method": "r²SCAN", "program": "our DFT code", "energy_above_hull_meV_per_atom": 165, "magnetic_order": "ferrimagnetic"}, "notes_on_the_results": {"notes": ["The remaining notes are on the crystal's structure and ground state.", "In its magnetic order, a distortion strains the crystal by up to 0.4% and shifts atoms by up to 0.02 Å, which is averaged out in the structure that is given."]}, "run_times": {"this_property": ["Our DFT code, r²SCAN single point with Bader charges (16 atoms, 480 k-points, spin-polarised): 1.9 min on 16 vCPUs (Intel Xeon)."]}}